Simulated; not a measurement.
{"formula": "K4OBrCl", "space_group": "Cmcm", "property": "refractive index and optical absorption", "method": {"name": "r²SCAN+rVV10 by independent particles, moved to HSE06's gap, without excitons, local fields, phonons or spin–orbit coupling", "program": "dft", "known_error": "In our tests on 54 crystals with direct gaps over 1.2 eV, it missed the refractive index measured below the gap by 3% on average, while Abbe numbers were about a quarter too high, and absorption near the edge was often only half the measured."}, "notes": ["The onsets share the error of HSE06's gap. In our tests on 150 semiconductors to which it gave 1 to 4 eV, HSE06 missed the measured gap by 0.3 eV on average, and was up to about 1 eV too narrow in ionic ones.", "The remaining notes are on the crystal's structure and ground state.", "The gap in r²SCAN+rVV10 is typically 20 to 30% too narrow, by our tests."], "structure": {"cell": {"a": 7.157, "b": 16.079, "c": 7.164}, "sites": [["K", "4c", 0, 0.0893, 0.25], ["K", "4c", 0, 0.4044, 0.25], ["K", "8d", 0.25, 0.25, 0], ["O", "4c", 0, 0.2474, 0.25], ["Br", "4c", 0, 0.605, 0.25], ["Cl", "4c", 0, 0.8909, 0.25]], "relaxed_in": "r²SCAN+rVV10", "starting_structure": "a calculated one from the Alexandria database"}, "values": {"refractive_index_at_long_wavelengths": 1.58, "electronic_permittivity": 2.51, "refractive_index_at_589_nm": 1.63, "refractive_index_at_589_nm_by_polarisation": {"along a": 1.63, "along b": 1.64, "along c": 1.63}, "birefringence_at_long_wavelengths": 0.019, "birefringence_at_589_nm": 0.009, "abbe_number": null, "onset_of_direct_absorption_at_1_per_μm_eV": 2.72, "onset_above_band_gap_eV": 0.52, "onset_of_direct_absorption_at_10_per_μm_eV": 6.01, "direct_absorption_at_589_nm_per_μm": 0, "efficiency_of_an_ideal_solar_cell_0.5_μm_thick_by_direct_absorption_percent": 11.5}, "ground_state": {"method": "r²SCAN+rVV10", "program": "dft", "energy_above_hull_meV_per_atom": 20, "magnetic_order": "none"}, "notes_on_the_results": {"notes": ["Every transition is moved up by 0.92 eV, which makes the least direct gap 2.20 eV, as in HSE06. That is also its band gap.", "The transition across r²SCAN+rVV10's least direct gap, at Γ, is weak: its Kane energy 2|p|²/m is 0.21 eV, as a mean over polarisations (0.32 along a, 0.00 along b and 0.32 along c). That is summed over the 2 transitions within about 0.03 eV of the lowest. No transition at that point up to 3.0 eV higher has a mean Kane energy of 1 eV.", "Direct absorption that is under 1 per μm, but can still matter in a thick piece, begins at the least direct gap of 2.20 eV.", "Some polarisation reaches 1 per μm at 2.28 eV, and at 2.74 eV all of them do, a spread of 0.46 eV. By axis, it is first reached at 2.28 eV along a, 2.74 eV along b and 2.29 eV along c. In between, the strongest absorption falls back to 1.3 per μm, at 2.74 eV.", "Up to 9 eV, the mean ε₂, smoothed by 0.1 eV, has peaks of 1.6 at 7.1 eV and 2.9 at 8.5 eV.", "The mean index rises by 0.0184 from 656 to 486 nm, for an Abbe number of 34.4, which doesn't count, since the crystal absorbs at or near those wavelengths.", "Sunlight (AM1.5G) offers 10.6 mA/cm² above the band gap of 2.20 eV, of which a film 500 nm thick on a mirror, with no reflection at its front, absorbs 6.6. With only the radiative loss of a perfect absorber with that gap, a film's efficiency would be 11.5%."]}, "run_times": {"this_property": ["HSE06 single point with band energies (14 atoms, 36 k-points, bands at 1 k-point): 13 s on 16 vCPUs (AMD EPYC).", "r²SCAN+rVV10 single point with independent-particle optics (14 atoms, 48 k-points, 24-point k-mesh for the optics, 129 bands, k·p interpolation between the k-points): 70 s on 4 vCPUs (Intel Xeon).", "r²SCAN+rVV10 single point with independent-particle optics (14 atoms, 48 k-points, 1 k-point for the optics, 23 empty bands): 33 s on 4 vCPUs (Intel Xeon).", "Together these used 10 vCPU-minutes."]}}